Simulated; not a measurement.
{"material": "amorphous SiO₂/largely crystalline HfO₂ with an oxide layer of 50% Po and 50% Th", "family": "dipole layers between amorphous silica and largely crystalline hafnia", "design": {"dopant": "Th", "codopant": "Po", "share": 50}, "added_cations_1e14_per_cm2": {"Po": 3.63, "Th": 3.63}, "method": "Learned potentials made this structure. NEP89 quenched the two films, and PET-MAD relaxed them, and then, with every mass set to 25 u, melted the middle of the stack at 5000 K, held it at 3200 K for 4.5 ps, cooled it to 1400 K in 9 ps and then to 100 K, and relaxed it. r²SCAN at 500 eV (PAW, Γ point, dipole correction) then relaxed it for up to 12 steps, towards 0.12 eV/Å. Atoms tagged 0 stayed where the potentials put them, and those tagged 2 moved as one body. The undoped stacks' and crystalline oxides' values were calculated beforehand in the DFT code, with the same PAW files. A threshold shift is the vacuum step of a blank, which is the same stack with a layer of HfO₂, less this stack's.", "check_against_measurements": "This method missed its check: for six elements, differences between mean shifts were 0.32 V off, where 0.25 was allowed and predicting no change gives 0.44. That supports a large change's direction, and not its size. The other quantities are unchecked. No measured shift was compared for Po. No measured shift was compared for Th.", "limits": "There is no silicon channel, gate metal or fixed charge, and the layer was put at the interface by hand. The potentials have no explicit long-range electrostatics. PET-MAD's energies favour large dipoles more than r²SCAN's do, so it probably exaggerates differences between layers. The slab's free faces can set its gap. The melt's height is fixed by an assumed volume for each oxide, which the added thickness mostly repeats.", "note": "This is one small glass. Its step scatters from glass to glass by 0.6 to 1.2 V, depending on the layer, so only the mean of many is a prediction. A state's shares are as the DFT code divides it among the atoms, and another division would give other shares.", "zero_of_the_shifts": "The blank only adds HfO₂ to HfO₂, which should shift nothing, yet its vacuum step lies 0.26 ± 0.05 V from that of the stack with no layer, for an unknown cause. So the zero of these shifts is unsure by about that much, and those from the blank were mostly more negative than the measured ones.", "threshold_shift_of_all_cells_V": {"mean": -0.834, "standard_error": 0.07, "cells": 127, "mean_from_the_stack_with_no_layer": -0.569}, "r2SCAN": {"vacuum_step_hafnia_less_silica_eV": -0.917, "slab_gap_eV": 3.541, "highest_filled_state_shares": {"Si": 0.0, "O": 0.93, "Hf": 0.03, "Th": 0.02, "Po": 0.01}, "lowest_empty_state_shares": {"Si": 0.01, "O": 0.5, "Hf": 0.03, "Th": 0.02, "Po": 0.44}, "threshold_shift_V": -0.35, "largest_force_left_eV_per_angstrom": 0.066, "dopants": {"Po": {"effective_coordination_number": 3.78, "oxygen_bond_angstrom": 2.086, "share_of_its_oxygens_on_Si": 0.21, "share_of_its_oxygens_on_Hf": 0.57}, "Th": {"effective_coordination_number": 6.45, "oxygen_bond_angstrom": 2.383, "share_of_its_oxygens_on_Si": 0.17, "share_of_its_oxygens_on_Hf": 0.83}}, "Si_O_Si_bridges": 44, "oxygens_on_one_Si": 8, "O_O_bonds": 0}, "structure_from_the_learned_potentials": {"cell_angstrom": [10.5, 10.5, 30.0], "elements": "Si O Si O O O O O O Si O O Si O O O Si O O O Si O O O Si O O O O O Si O Si Si Si Si Si Si O O O O O Si Si O O O Si O O Si O Si Si O O Si O Si O O O O Si O O O O O Si O O O O Hf O O O O Hf O O Hf O Hf Hf O O O O O Hf O Hf O Hf O Hf Hf Hf O Hf O Hf O Hf O Hf O O Hf O O Hf O Hf O O O O O O Hf Hf Hf Hf O O O O Hf O O O O O O O O O Hf O O O Th O O Th O O O O Th Po O O Po O Po O O Th O O O Po O", "tags": "110101100111101110000000111110101111000111001001001010011001101110010001122221121222121211112112111212122211222112112211121112211222222211112212111111111111111111111111", "positions_angstrom": [[8.525, 3.584, 12.648], [0.26, 2.368, 16.894], [9.562, 9.841, 6.714], [0.235, 6.824, 12.085], [8.583, 8.67, 6.106], [9.481, 3.518, 11.314], [0.718, 1.62, 11.882], [3.155, 3.699, 8.269], [9.185, 4.072, 6.01], [3.803, 6.651, 11.165], [2.345, 10.398, 10.34], [0.519, 9.467, 11.927], [7.732, 7.739, 9.961], [2.905, 9.26, 8.002], [3.831, 8.105, 10.388], [6.207, 0.065, 12.51], [2.636, 8.962, 9.606], [1.441, 1.63, 7.705], [7.373, 2.01, 6.189], [2.531, 6.176, 7.719], [7.741, 3.559, 6.64], [5.068, 5.57, 7.999], [2.299, 7.861, 5.779], [6.284, 1.317, 8.46], [1.566, 0.227, 11.756], [1.306, 3.08, 9.977], [9.294, 8.094, 10.246], [5.263, 6.026, 11.582], [1.754, 2.696, 14.719], [8.574, 0.166, 7.731], [6.543, 8.988, 12.731], [7.752, 3.458, 8.296], [8.148, 9.884, 15.246], [6.799, 2.621, 9.346], [6.503, 5.156, 10.954], [6.593, 1.578, 12.132], [7.122, 0.737, 7.204], [2.515, 6.272, 6.102], [0.587, 4.054, 7.725], [3.888, 4.647, 14.308], [4.211, 1.747, 15.037], [3.307, 5.542, 10.097], [2.121, 0.061, 5.801], [1.067, 1.28, 6.136], [1.342, 5.864, 12.836], [4.037, 5.784, 5.625], [10.129, 0.573, 5.802], [1.333, 8.023, 9.898], [3.575, 5.255, 8.554], [0.416, 9.106, 7.226], [6.005, 3.899, 10.041], [7.108, 8.424, 6.805], [9.447, 3.946, 13.885], [5.492, 5.781, 6.439], [1.964, 9.177, 6.676], [6.973, 8.462, 11.221], [7.767, 9.017, 13.878], [1.657, 3.068, 8.441], [7.347, 8.009, 8.365], [0.548, 3.151, 11.372], [7.452, 6.143, 10.104], [6.373, 9.893, 6.646], [2.778, 6.571, 12.429], [1.318, 4.326, 12.232], [0.193, 8.106, 11.054], [0.985, 2.749, 5.427], [1.237, 5.369, 5.554], [7.234, 1.76, 10.64], [6.233, 7.219, 6.173], [6.572, 4.59, 6.112], [0.334, 4.105, 6.124], [1.037, 5.727, 14.45], [5.346, 8.159, 13.404], [2.43, 8.179, 22.753], [0.667, 3.246, 24.568], [4.179, 7.065, 23.039], [5.924, 5.659, 22.554], [0.536, 1.531, 20.911], [6.09, 6.387, 18.349], [7.683, 0.439, 24.504], [4.745, 2.864, 19.458], [4.175, 3.25, 24.566], [0.673, 0.437, 24.51], [4.172, 1.814, 23.041], [0.959, 9.553, 20.038], [0.679, 7.063, 23.046], [9.574, 5.898, 20.502], [7.67, 3.248, 24.564], [4.269, 1.51, 20.929], [2.128, 0.877, 18.276], [6.278, 4.269, 15.881], [5.631, 8.83, 18.956], [9.421, 4.398, 24.141], [7.585, 9.576, 20.678], [5.686, 10.226, 20.324], [2.417, 0.402, 22.556], [9.298, 10.45, 20.525], [1.87, 4.287, 16.729], [5.778, 5.894, 20.308], [2.42, 4.397, 24.141], [2.484, 2.203, 16.675], [5.922, 2.93, 22.746], [2.305, 0.793, 20.278], [4.171, 5.689, 24.507], [0.668, 1.812, 23.039], [4.185, 8.498, 24.568], [0.222, 3.793, 15.428], [0.713, 7.007, 20.897], [5.924, 4.399, 24.135], [7.678, 8.498, 24.566], [5.929, 8.182, 22.744], [5.934, 8.176, 17.183], [7.667, 6.576, 20.909], [9.422, 5.658, 22.56], [2.459, 8.031, 20.047], [7.508, 6.861, 16.33], [9.432, 9.65, 24.137], [9.432, 8.18, 22.752], [9.598, 0.385, 18.579], [2.182, 8.22, 15.374], [9.313, 5.045, 16.325], [0.683, 8.495, 24.573], [7.844, 0.947, 15.185], [7.367, 4.924, 17.516], [2.299, 4.696, 20.558], [7.674, 1.814, 23.035], [5.931, 9.647, 24.136], [4.165, 7.059, 20.92], [4.332, 4.447, 20.739], [5.926, 0.406, 22.554], [7.67, 5.691, 24.513], [7.678, 7.065, 23.04], [4.175, 0.439, 24.509], [2.42, 2.926, 22.756], [9.427, 0.405, 22.549], [2.415, 5.654, 22.558], [2.449, 8.332, 18.096], [2.582, 2.948, 19.647], [3.619, 9.653, 20.417], [7.294, 9.536, 16.615], [0.673, 5.687, 24.518], [2.43, 9.648, 24.141], [8.328, 1.735, 20.618], [9.421, 2.932, 22.747], [7.828, 2.874, 17.526], [2.416, 6.407, 16.733], [7.8, 2.199, 13.008], [4.294, 2.71, 17.498], [9.648, 2.702, 18.969], [0.144, 7.314, 17.043], [0.271, 4.288, 20.531], [2.713, 0.453, 12.88], [9.643, 9.335, 15.587], [0.746, 9.737, 17.358], [9.413, 6.961, 15.465], [7.348, 4.688, 12.288], [4.684, 6.821, 16.026], [3.493, 9.658, 14.761], [6.327, 4.148, 19.283], [5.587, 5.691, 14.533], [5.896, 1.153, 18.93], [4.763, 9.753, 16.4], [6.232, 1.521, 16.589], [5.283, 2.484, 12.351], [8.91, 5.016, 18.882], [2.109, 0.3, 15.834], [3.437, 2.644, 13.366], [2.452, 6.005, 19.117]]}, "structure_after_r2SCAN": {"cell_angstrom": [10.5, 10.5, 30.0], "elements": "Si O Si O O O O O O Si O O Si O O O Si O O O Si O O O Si O O O O O Si O Si Si Si Si Si Si O O O O O Si Si O O O Si O O Si O Si Si O O Si O Si O O O O Si O O O O O Si O O O O Hf O O O O Hf O O Hf O Hf Hf O O O O O Hf O Hf O Hf O Hf Hf Hf O Hf O Hf O Hf O Hf O O Hf O O Hf O Hf O O O O O O Hf Hf Hf Hf O O O O Hf O O O O O O O O O Hf O O O Th O O Th O O O O Th Po O O Po O Po O O Th O O O Po O", "tags": "110101100111101110000000111110101111000111001001001010011001101110010001122221121222121211112112111212122211222112112211121112211222222211112212111111111111111111111111", "positions_angstrom": [[8.623, 3.607, 12.582], [0.376, 2.174, 16.744], [9.562, 9.841, 6.714], [0.311, 6.763, 12.078], [8.583, 8.67, 6.106], [9.565, 3.528, 11.243], [0.753, 1.587, 11.894], [3.155, 3.699, 8.269], [9.185, 4.072, 6.01], [3.865, 6.66, 11.144], [2.312, 10.379, 10.292], [0.514, 9.417, 11.891], [7.778, 7.68, 9.918], [2.905, 9.26, 8.002], [3.869, 8.114, 10.368], [6.383, 0.043, 12.458], [2.65, 8.944, 9.596], [1.441, 1.63, 7.705], [7.373, 2.01, 6.189], [2.531, 6.176, 7.719], [7.741, 3.559, 6.64], [5.068, 5.57, 7.999], [2.299, 7.861, 5.779], [6.284, 1.317, 8.46], [1.568, 0.173, 11.732], [1.366, 3.018, 9.976], [9.341, 7.995, 10.222], [5.323, 6.012, 11.519], [1.858, 2.58, 14.565], [8.574, 0.166, 7.731], [6.607, 8.943, 12.643], [7.752, 3.458, 8.296], [8.305, 9.704, 15.093], [6.823, 2.605, 9.338], [6.544, 5.124, 10.894], [6.745, 1.562, 12.1], [7.122, 0.737, 7.204], [2.515, 6.272, 6.102], [0.587, 4.054, 7.725], [3.994, 4.479, 14.16], [4.328, 1.624, 14.912], [3.324, 5.553, 10.093], [2.121, 0.061, 5.801], [1.067, 1.28, 6.136], [1.442, 5.81, 12.806], [4.037, 5.784, 5.625], [10.129, 0.573, 5.802], [1.377, 7.967, 9.889], [3.575, 5.255, 8.554], [0.416, 9.106, 7.226], [5.994, 3.856, 10.026], [7.108, 8.424, 6.805], [9.555, 4.02, 13.789], [5.492, 5.781, 6.439], [1.964, 9.177, 6.676], [6.997, 8.413, 11.135], [7.846, 8.832, 13.752], [1.657, 3.068, 8.441], [7.347, 8.009, 8.365], [0.614, 3.118, 11.365], [7.492, 6.083, 10.019], [6.373, 9.893, 6.646], [2.865, 6.552, 12.425], [1.43, 4.281, 12.189], [0.232, 8.037, 11.038], [0.985, 2.749, 5.427], [1.237, 5.369, 5.554], [7.361, 1.765, 10.597], [6.233, 7.219, 6.173], [6.572, 4.59, 6.112], [0.334, 4.105, 6.124], [1.162, 5.637, 14.409], [5.344, 8.188, 13.264], [2.617, 8.006, 22.553], [0.854, 3.073, 24.368], [4.366, 6.892, 22.84], [6.111, 5.486, 22.354], [0.707, 1.364, 20.712], [6.203, 6.194, 18.151], [7.87, 0.266, 24.305], [4.932, 2.704, 19.289], [4.362, 3.077, 24.366], [0.86, 0.264, 24.311], [4.359, 1.641, 22.841], [1.132, 9.391, 19.865], [0.866, 6.89, 22.846], [9.753, 5.73, 20.312], [7.858, 3.075, 24.364], [4.458, 1.343, 20.743], [2.307, 0.708, 18.103], [6.43, 4.163, 15.668], [5.826, 8.664, 18.784], [9.608, 4.225, 23.941], [7.781, 9.386, 20.486], [5.88, 10.063, 20.146], [2.604, 0.229, 22.356], [9.504, 10.234, 20.357], [1.987, 4.108, 16.602], [5.96, 5.721, 20.13], [2.608, 4.224, 23.941], [2.642, 2.063, 16.548], [6.11, 2.757, 22.546], [2.487, 0.633, 20.101], [4.358, 5.516, 24.307], [0.856, 1.639, 22.839], [4.372, 8.324, 24.368], [0.339, 3.623, 15.344], [0.895, 6.841, 20.697], [6.111, 4.226, 23.935], [7.865, 8.325, 24.366], [6.116, 8.009, 22.544], [6.09, 8.007, 17.017], [7.85, 6.412, 20.713], [9.609, 5.485, 22.36], [2.646, 7.871, 19.871], [7.666, 6.708, 16.173], [9.619, 9.477, 23.937], [9.619, 8.007, 22.552], [9.756, 0.206, 18.414], [2.306, 8.08, 15.211], [9.487, 4.907, 16.241], [0.87, 8.322, 24.373], [8.011, 0.766, 15.006], [7.521, 4.756, 17.348], [2.475, 4.516, 20.377], [7.861, 1.641, 22.835], [6.118, 9.474, 23.936], [4.352, 6.902, 20.721], [4.502, 4.284, 20.557], [6.113, 0.232, 22.354], [7.857, 5.518, 24.313], [7.866, 6.892, 22.84], [4.362, 0.266, 24.309], [2.607, 2.753, 22.556], [9.614, 0.232, 22.35], [2.602, 5.481, 22.358], [2.617, 8.186, 17.919], [2.772, 2.778, 19.459], [3.802, 9.498, 20.216], [7.457, 9.377, 16.466], [0.86, 5.514, 24.318], [2.617, 9.475, 23.941], [8.477, 1.534, 20.459], [9.608, 2.759, 22.548], [7.95, 2.713, 17.315], [2.542, 6.26, 16.609], [7.952, 2.202, 12.958], [4.472, 2.566, 17.334], [9.741, 2.514, 18.825], [0.27, 7.18, 16.929], [0.45, 4.124, 20.33], [2.762, 0.329, 12.8], [9.796, 9.143, 15.395], [0.902, 9.601, 17.177], [9.577, 6.789, 15.352], [7.408, 4.67, 12.218], [4.789, 6.681, 15.854], [3.606, 9.506, 14.615], [6.519, 3.974, 19.134], [5.667, 5.533, 14.405], [6.07, 0.985, 18.742], [4.924, 9.588, 16.201], [6.374, 1.308, 16.434], [5.435, 2.448, 12.338], [9.034, 4.823, 18.736], [2.227, 0.185, 15.665], [3.54, 2.514, 13.277], [2.64, 5.831, 18.931]]}, "run_times": ["melt and quench of 2 cells with the learned potential PET-MAD, 64 runs (168 atoms): 4,283 to 6,099 s each on 4 vCPUs (AMD EPYC).", "r²SCAN relaxation, 128 runs (168 atoms): 510 to 3,477 s each on 16 vCPUs (AMD EPYC, Intel Xeon).", "HSE06 single point, 4 runs (168 atoms): 760 to 1,526 s each on 16 vCPUs (AMD EPYC, Intel Xeon)."]}